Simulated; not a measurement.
{"formula": "Mo2Se3S", "space_group": "P3m1", "property": "point defect", "of": {"defect": "interstitial S"}, "method": {"name": "r²SCAN+rVV10 supercell at one k-point, searched from several starting structures in PBEsol, corrected for its size, and set against HSE06's band edges", "program": "VASP 6.6.1, with our DFT code for the band edges and the permittivity, and pydefect 0.10.1 for the correction", "known_error": "This sort of defect wasn't checked systematically, but donors' levels deeper than 0.1 eV were 0.4 eV from measured ones on average, and anion vacancies' 0.6 eV; formation energies were 0.5 eV off for Schottky and Frenkel pairs, nearly all in halides, and a like calculation of neutral oxygen vacancies was 0.8 eV off."}, "notes": ["Charges from +2 to −2 were calculated, in a supercell of 54 atoms whose images lie 9.8 Å apart. There, at one mean-value k-point, away from Γ, VASP relaxed 16 defect structures with PBEsol, and then, with r²SCAN+rVV10, the best at each charge that the defect held. A relaxation stops, often at its first step in the second functional, once it is predicted to gain under 4 meV more in the first or 8 meV in the second, and that gain is counted. One that runs out of steps may have up to 50 meV left. The size correction (after Kumagai and Oba) uses a static permittivity of 6.6 to 16.1 by axis.", "Each charge's spin was chosen in PBEsol, at a k-point that splits degenerate levels, so a higher one may be the true one. Only its likeliest places were calculated, so a lower one may have been missed. Only the nearest neighbours are listed, so longer bonds may be left out."], "caution": "Some of these results are doubtful; see the notes after them.", "structure": {"cell": {"a": 3.271, "c": 12.923}, "sites": [["Mo", "1a", 0, 0, 0], ["Mo", "1b", "1/3", "2/3", 0.4902], ["Se", "1a", 0, 0, 0.361], ["Se", "1a", 0, 0, 0.6193], ["Se", "1b", "1/3", "2/3", 0.8699], ["S", "1b", "1/3", "2/3", 0.117]], "relaxed_in": "r²SCAN+rVV10", "starting_structure": "a calculated one from the Open Quantum Materials Database"}, "values": {"stable_charges": null, "transition_levels": null, "formation_energy_with_fermi_level_at_valence_band_top_eV": null, "formation_energy_with_fermi_level_in_mid_gap_eV": null}, "ground_state": {"method": "r²SCAN+rVV10", "program": "our DFT code", "energy_above_hull_meV_per_atom": 7, "magnetic_order": "none"}, "notes_on_the_results": {"notes": ["The band edges are HSE06's, by our DFT code, 1.2 eV apart. Aligned by the mean electrostatic potential, HSE06's valence-band top lies 0.23 eV below r²SCAN+rVV10's, and its conduction-band bottom 0.12 eV above r²SCAN+rVV10's, whose gap is 0.86 eV with the supercell's settings. Unless it is said below, a deep level stays put while those edges move, so its depth changes by that edge's shift.", "The defect's levels aren't settled, since at a charge of +2 the whole cell rearranged. Started from the same rearrangement, the perfect supercell gains nothing that matters in PBEsol, so the rearrangement is the defect's own, and reaches too far for this cell.", "The study goes on without counting those runs of the defect, so none of the numbers below is settled. As the Fermi level rises through the gap, the defect's charge goes from 0 to −2. (0/−2) lies 1.13 eV above the valence-band top and 0.09 eV below the conduction-band bottom. It takes more than one electron at once (negative U), and there the charge −1 lies 0.31 eV higher.", "At a charge of −2, it has 6 Se at 2.59 to 2.67 Å. At a charge of 0, it has 1 S at 1.88 Å.", "Formation energy, not settled: 3.31 eV with the Fermi level in mid-gap (3.31 eV at the valence-band top and 3.14 eV at the conduction-band bottom), under the conditions of growth that favour the defect most, with a chemical potential, counted from the element at 0 K, of −0.36 eV for S, in equilibrium with elemental Se and solid Mo₃Se₄S₂ from our own calculations. Under the conditions that favour it least, it costs 1.13 eV more. These energies put the crystal 7 meV per atom above its competing phases of other formulas, which is within the functional's error, so it is taken as level with them, which narrows the chemical potentials' range or fixes them.", "At a charge of −2 the defect can capture a hole from the valence-band top, which frees 0.82 eV. Its luminescence isn't settled, since its levels aren't, so these numbers are only for information. The atoms then move, by 7.4 amu^½ Å in mass-weighted distance, and give 0.13 eV to phonons, so the emission peaks at 0.69 eV. By the forces that set off that motion, the phonons' mean energy is 14 meV, and so the Huang–Rhys factor is 9.5. That makes the band 0.10 eV wide at half its height in the cold, and 0.19 eV at 300 K. The two states' parabolas cross 0.92 eV up, which is the classical barrier to capture without light. Any error in HSE06's gap passes into these energies. This capture is at the level (−1/−2), 0.82 eV above the valence-band top and 0.40 eV below the conduction-band bottom. That isn't among the levels above, since the state at a charge of −1 misses being stable by 0.31 eV where it comes nearest. In that state, with one unpaired electron and 74% of the atoms' spin on two Mo and one S, it has 6 Se at 2.46 to 2.75 Å.", "At a charge of +2 and 0 at least one starting structure didn't settle, or rearranged the whole cell, and is left out. That near the conduction-band bottom, and at so high a charge, (0/−2) may not lie in the gap at all, given the error of the correction for the cell's size.", "These further numbers aren't settled. Another state at a charge of +2 isn't counted, since the whole cell rearranged. If it is counted, then by r²SCAN+rVV10's own states, at +2, +1, 0, −1 and −2, the uncounted state at a charge of +2 misses being stable by 0.27 eV. A carrier in a wide orbital is counted from its band edge there, and moves with it from r²SCAN to HSE06. The energy of so spread a hole depends on the cell. At its one k-point, the perfect crystal's highest filled level lies 0.25 eV below the valence-band top.", "The remaining notes are on the crystal's structure and ground state.", "At its size, the gap in r²SCAN+rVV10 is typically 20 to 40% too narrow, by our tests, and can be under half the real one."]}, "run_times": {"this_property": ["Our DFT code, r²SCAN single point, 2 runs (6 atoms): 4 s (98 k-points) and 7 s (432 k-points) on 4 vCPUs (AMD EPYC).", "Our DFT code, r²SCAN single point with band energies, 3 runs (6 atoms, 225 k-points): from 5 s (bands at 12 k-points) to 13 s (bands at 123 k-points) on 4 vCPUs (AMD EPYC), summing to 27 s.", "Our DFT code, HSE06 single point with band energies (6 atoms, 144 k-points, bands at 2 k-points): 42 s on 16 vCPUs (AMD EPYC).", "Our DFT code, HSE06 single point (6 atoms, 144 k-points): 31 s on 16 vCPUs (AMD EPYC).", "Our DFT code, r²SCAN DFPT Γ-point phonons, permittivity and Born charges with their ground state (6 atoms, 225 k-points, 225-point k-mesh for the density and further k-points of its own for the field's response): 28 s on 16 vCPUs (AMD EPYC).", "pydefect, finite-size charge corrections, 18 runs: 2 to 4 s each on 4 vCPUs (AMD EPYC), summing to 45 s.", "Its runs, timed or not, include those on the perfect crystal, and any on an element, but not those behind its hull of competing phases."]}}